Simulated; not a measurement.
{"series": "The Y–Zn system: Hall coefficients", "what_changes": "the structure, and the share of Zn where the formulas differ", "about": "These values are gathered from the members' own records, and the series may have further members that aren't given here. A pair of members is compared in the methods that have both. The methods disagree on it if two put it in opposite orders, each by more than any stated margin, and it's otherwise too close to tell if one is within that margin. Signs are counted likewise. A percentage is null where the mean size is within the margin. Agreement between methods doesn't show that they're right.", "quantities": [{"quantity": "the mean weak-field Hall coefficient at 295 K, for equal mean free paths, in 1e-10 m³/C", "methods_and_checks": ["Plane-wave PAW DFT, on perfect crystals at zero pressure, some of which may really be disordered, or stable only at another pressure or temperature. The main method is r²SCAN. Every method takes the main one's 0 K lattice. The transport is semiclassical, and the scattering isn't calculated: all states are assumed to have equal paths. The mean is a third of the Hall tensor's trace, and is negative for electrons. Our Hall coefficients missed their lab check, which was fixed beforehand for equal paths. In 15 nonmagnetic compounds at room temperature, two of them silicides and none an aluminide, the main method's differed from the measured ones by a median 59%, with one sign wrong, and 5 of 14 elements' signs were wrong too. For equal times the compounds' differed by 57%, with no sign wrong. With the phonons' own scattering they differed by 39%, with no sign wrong, in the 14 that gave a value. Most of the measurements are of films or were read off figures, and three doubtful ones were left out. Other studies of three of our worst misses, which we looked for only afterwards, differ from those used by up to tenfold and lie nearer to ours, so these figures may overstate our errors up to twofold."], "members": [{"member": "YZn3 (Pnma)", "note": "In HSE06 the program warned of a possible lower state, with a gap or unpaired spins, though true metals can get that warning too. None was searched for.", "r²SCAN": 3.29, "PBEsol": 3.22, "LAK": 3.19, "HSE06": 2.82, "r²SCAN with spin–orbit coupling": 3.28}, {"member": "Y3Zn11 (Immm)", "note": "For a field along at least one axis, the Hall coefficient's sign depends on the scattering.", "r²SCAN": 1.65, "PBEsol": 1.88, "LAK": 1.85, "HSE06": 2.11, "r²SCAN with spin–orbit coupling": 1.59}, {"member": "YZn5 (P6/mmm)", "r²SCAN": 2.05, "PBEsol": 2.1, "LAK": 2.02, "HSE06": 2.07, "r²SCAN with spin–orbit coupling": 2.04}, {"member": "Y2Zn17 (R-3m)", "note": "In HSE06 the program warned of a possible lower state, with a gap or unpaired spins, though true metals can get that warning too. None was searched for. The mean Hall coefficient's sign depends on the scattering: r²SCAN's for equal paths is the opposite of that for equal times, and so may be wrong. At 0 K, finer settings move r²SCAN's Hall tensor for equal paths by over 5% of its largest component. In r²SCAN its bands' parts of the mean Hall coefficient for equal paths nearly cancel, so unequal scattering could change even its sign. ", "r²SCAN": 1.26, "PBEsol": 1.37, "LAK": 1.11, "HSE06": 1.09, "r²SCAN with spin–orbit coupling": 1.27}, {"member": "YZn12 (I4/mmm)", "note": "The mean Hall coefficient's sign depends on the scattering: r²SCAN's for equal paths is the opposite of that for equal times, and so may be wrong. In r²SCAN its bands' parts of the mean Hall coefficient for equal paths nearly cancel, so unequal scattering could change even its sign.", "r²SCAN": 1.15, "PBEsol": 1.37, "LAK": 0.918, "HSE06": 1.02, "r²SCAN with spin–orbit coupling": 1.15}], "agreement": {"margin": 0.05, "all methods": {"on_each_member's_sign": {"agree": 5, "disagree": 0}, "on_each_pair's_order": {"agree": 8, "disagree": 0, "too_close_to_tell": 2}}, "PBEsol against r²SCAN": {"on_each_member's_sign": {"agree": 5, "disagree": 0}, "on_each_pair's_order": {"agree": 9, "disagree": 0, "too_close_to_tell": 1}, "mean_difference": 0.108, "mean_absolute_difference_as_percent_of_the_mean_size": 7.2, "mean_absolute_difference_in_changes_between_members_as_percent_of_their_mean_size": 15.2}, "LAK against r²SCAN": {"on_each_member's_sign": {"agree": 5, "disagree": 0}, "on_each_pair's_order": {"agree": 10, "disagree": 0}, "mean_difference": -0.0624, "mean_absolute_difference_as_percent_of_the_mean_size": 7.6, "mean_absolute_difference_in_changes_between_members_as_percent_of_their_mean_size": 19.4}, "HSE06 against r²SCAN": {"on_each_member's_sign": {"agree": 5, "disagree": 0}, "on_each_pair's_order": {"agree": 9, "disagree": 0, "too_close_to_tell": 1}, "mean_difference": -0.058, "mean_absolute_difference_as_percent_of_the_mean_size": 13.3, "mean_absolute_difference_in_changes_between_members_as_percent_of_their_mean_size": 40.4}, "r²SCAN with spin–orbit coupling against r²SCAN": {"on_each_member's_sign": {"agree": 5, "disagree": 0}, "on_each_pair's_order": {"agree": 10, "disagree": 0}, "mean_difference": -0.014, "mean_absolute_difference_as_percent_of_the_mean_size": 1.0, "mean_absolute_difference_in_changes_between_members_as_percent_of_their_mean_size": 3.0}}}, {"quantity": "the mean weak-field Hall coefficient at 295 K, for equal relaxation times, in 1e-10 m³/C", "methods_and_checks": ["Plane-wave PAW DFT, on perfect crystals at zero pressure, some of which may really be disordered, or stable only at another pressure or temperature. The main method is r²SCAN. Every method takes the main one's 0 K lattice. The transport is semiclassical, and the scattering isn't calculated: all states are assumed to have equal times. The mean is a third of the Hall tensor's trace, and is negative for electrons. Our Hall coefficients missed their lab check, which was fixed beforehand for equal paths. In 15 nonmagnetic compounds at room temperature, two of them silicides and none an aluminide, the main method's differed from the measured ones by a median 59%, with one sign wrong, and 5 of 14 elements' signs were wrong too. For equal times the compounds' differed by 57%, with no sign wrong. With the phonons' own scattering they differed by 39%, with no sign wrong, in the 14 that gave a value. Most of the measurements are of films or were read off figures, and three doubtful ones were left out. Other studies of three of our worst misses, which we looked for only afterwards, differ from those used by up to tenfold and lie nearer to ours, so these figures may overstate our errors up to twofold."], "members": [{"member": "YZn3 (Pnma)", "note": "In HSE06 the program warned of a possible lower state, with a gap or unpaired spins, though true metals can get that warning too. None was searched for.", "r²SCAN": 3.83, "PBEsol": 3.75, "LAK": 3.73, "HSE06": 3.6, "r²SCAN with spin–orbit coupling": 3.71}, {"member": "Y3Zn11 (Immm)", "note": "For a field along at least one axis, the Hall coefficient's sign depends on the scattering.", "r²SCAN": 0.981, "PBEsol": 1.59, "LAK": 0.954, "HSE06": 1.16, "r²SCAN with spin–orbit coupling": 0.931}, {"member": "YZn5 (P6/mmm)", "r²SCAN": 2.63, "PBEsol": 3.07, "LAK": 2.38, "HSE06": 2.46, "r²SCAN with spin–orbit coupling": 2.62}, {"member": "Y2Zn17 (R-3m)", "note": "In HSE06 the program warned of a possible lower state, with a gap or unpaired spins, though true metals can get that warning too. None was searched for. The mean Hall coefficient's sign depends on the scattering: r²SCAN's for equal paths is the opposite of that for equal times, and so may be wrong. At 0 K, finer settings move r²SCAN's Hall tensor for equal paths by over 5% of its largest component. In r²SCAN its bands' parts of the mean Hall coefficient for equal paths nearly cancel, so unequal scattering could change even its sign. ", "r²SCAN": -0.647, "PBEsol": -0.433, "LAK": -0.662, "HSE06": -0.576, "r²SCAN with spin–orbit coupling": -0.638}, {"member": "YZn12 (I4/mmm)", "note": "The mean Hall coefficient's sign depends on the scattering: r²SCAN's for equal paths is the opposite of that for equal times, and so may be wrong. In r²SCAN its bands' parts of the mean Hall coefficient for equal paths nearly cancel, so unequal scattering could change even its sign.", "r²SCAN": -1.15, "PBEsol": -0.999, "LAK": -1.41, "HSE06": -1.25, "r²SCAN with spin–orbit coupling": -1.16}], "agreement": {"margin": 0.05, "all methods": {"on_each_member's_sign": {"agree": 5, "disagree": 0}, "on_each_pair's_order": {"agree": 10, "disagree": 0}}, "PBEsol against r²SCAN": {"on_each_member's_sign": {"agree": 5, "disagree": 0}, "on_each_pair's_order": {"agree": 10, "disagree": 0}, "mean_difference": 0.267, "mean_absolute_difference_as_percent_of_the_mean_size": 16.2, "mean_absolute_difference_in_changes_between_members_as_percent_of_their_mean_size": 12.6}, "LAK against r²SCAN": {"on_each_member's_sign": {"agree": 5, "disagree": 0}, "on_each_pair's_order": {"agree": 10, "disagree": 0}, "mean_difference": -0.13, "mean_absolute_difference_as_percent_of_the_mean_size": 7.1, "mean_absolute_difference_in_changes_between_members_as_percent_of_their_mean_size": 5.4}, "HSE06 against r²SCAN": {"on_each_member's_sign": {"agree": 5, "disagree": 0}, "on_each_pair's_order": {"agree": 10, "disagree": 0}, "mean_difference": -0.05, "mean_absolute_difference_as_percent_of_the_mean_size": 8.1, "mean_absolute_difference_in_changes_between_members_as_percent_of_their_mean_size": 8.0}, "r²SCAN with spin–orbit coupling against r²SCAN": {"on_each_member's_sign": {"agree": 5, "disagree": 0}, "on_each_pair's_order": {"agree": 10, "disagree": 0}, "mean_difference": -0.0362, "mean_absolute_difference_as_percent_of_the_mean_size": 2.2, "mean_absolute_difference_in_changes_between_members_as_percent_of_their_mean_size": 2.3}}}, {"quantity": "the transverse magnetoresistance at 295 K, in 10 T and for a path of 10 nm, in %", "methods_and_checks": ["Plane-wave PAW DFT, on perfect crystals at zero pressure, some of which may really be disordered, or stable only at another pressure or temperature. The main method is r²SCAN. Every method takes the main one's 0 K lattice. The transport is semiclassical, and the scattering isn't calculated: all states are assumed to have equal paths. It's a mean over three axes at right angles, and has no lab check."], "members": [{"member": "YZn3 (Pnma)", "note": "In HSE06 the program warned of a possible lower state, with a gap or unpaired spins, though true metals can get that warning too. None was searched for.", "r²SCAN": 2.3, "PBEsol": 2.2, "LAK": 2.3, "HSE06": 2.0, "r²SCAN with spin–orbit coupling": 4.3}, {"member": "Y3Zn11 (Immm)", "r²SCAN": 3.6, "PBEsol": 3.9, "LAK": 3.4, "HSE06": 3.4, "r²SCAN with spin–orbit coupling": 3.6}, {"member": "YZn5 (P6/mmm)", "r²SCAN": 2.3, "PBEsol": 2.2, "LAK": 2.3, "HSE06": 2.3, "r²SCAN with spin–orbit coupling": 2.3}, {"member": "Y2Zn17 (R-3m)", "note": "In HSE06 the program warned of a possible lower state, with a gap or unpaired spins, though true metals can get that warning too. None was searched for.", "r²SCAN": 4.5, "PBEsol": 4.5, "LAK": 4.3, "HSE06": 4.4, "r²SCAN with spin–orbit coupling": 4.4}, {"member": "YZn12 (I4/mmm)", "r²SCAN": 2.9, "PBEsol": 2.9, "LAK": 3.0, "HSE06": 3.0, "r²SCAN with spin–orbit coupling": 2.9}], "agreement": {"margin": 0.01, "all methods": {"on_each_member's_sign": {"agree": 5, "disagree": 0}, "on_each_pair's_order": {"agree": 7, "disagree": 3}}, "PBEsol against r²SCAN": {"on_each_member's_sign": {"agree": 5, "disagree": 0}, "on_each_pair's_order": {"agree": 9, "disagree": 0, "too_close_to_tell": 1}, "mean_difference": 0.02, "mean_absolute_difference_as_percent_of_the_mean_size": 3.2, "mean_absolute_difference_in_changes_between_members_as_percent_of_their_mean_size": 15.8}, "LAK against r²SCAN": {"on_each_member's_sign": {"agree": 5, "disagree": 0}, "on_each_pair's_order": {"agree": 9, "disagree": 0, "too_close_to_tell": 1}, "mean_difference": -0.06, "mean_absolute_difference_as_percent_of_the_mean_size": 3.2, "mean_absolute_difference_in_changes_between_members_as_percent_of_their_mean_size": 14.0}, "HSE06 against r²SCAN": {"on_each_member's_sign": {"agree": 5, "disagree": 0}, "on_each_pair's_order": {"agree": 9, "disagree": 0, "too_close_to_tell": 1}, "mean_difference": -0.1, "mean_absolute_difference_as_percent_of_the_mean_size": 4.5, "mean_absolute_difference_in_changes_between_members_as_percent_of_their_mean_size": 17.5}, "r²SCAN with spin–orbit coupling against r²SCAN": {"on_each_member's_sign": {"agree": 5, "disagree": 0}, "on_each_pair's_order": {"agree": 7, "disagree": 2, "too_close_to_tell": 1}, "mean_difference": 0.38, "mean_absolute_difference_as_percent_of_the_mean_size": 13.5, "mean_absolute_difference_in_changes_between_members_as_percent_of_their_mean_size": 73.7}}}]}